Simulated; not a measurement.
{"fragment": "CH3C(CH2)C(C)CH2", "formula": "C6H7", "face": "Ru(10-15)", "about": "Part of a network of reactions for the thermal atomic layer deposition of Ru on itself. The slab was cut from the crystal at rev-vdW-DF2's lattice (a = 2.711, c = 4.276 Å), and is 7.2 Å thick, with its lowest 50% of atoms held. It has narrow (0001) terraces, between steps of both close-packed sorts. In rev-vdW-DF2's tests of this slab with Cl, CO and an adatom, a finer k-mesh than the energies' moved an energy of adsorption by up to 0.01 eV (0.6%), a wider cell (where the site was the same) by 0.01 eV (0.6%), and more held layers by 0.13 eV (7.0%), where the percentages are of those energies' mean size.", "method": "Plane-wave PAW DFT. rev-vdW-DF2 made the structures and vibrations, from starts that learned potentials proposed, and r²SCAN+rVV10, optB88-vdW and RPBE are single points on those structures. optB88-vdW is close kin to rev-vdW-DF2, so their agreement shows little, and RPBE has no dispersion, so it binds large fragments too weakly. A star marks what is adsorbed. Each fragment is alone in its cell on a clean face, where a film that grows is crowded and rough. Energies are electronic, with no zero-point energy unless they say so. The slab is Ru80, with its lowest 40 atoms held, in a cell of 1.35 nm² by 25 Å, with a dipole correction. Its k-mesh is 2×2 shifted for structures and 3×3 for energies, which are extrapolated from a Gaussian smearing of 0.2 eV. Each energy had a search for lower electronic states. rev-vdW-DF2's also tested for a magnet, and the other methods have spin only where it found one. Free molecules and solids were relaxed in rev-vdW-DF2 too, in cells and meshes of their own, and each method has one cutoff for them and the slab. Atoms count as bonded within 1.22 times the sum of their covalent radii plus 0.1 Å, and hollows of different stacking aren't told apart. Wavenumbers are with the slab held still, so by the reduced mass the stretch of a bond to one of its atoms is too low, by up to about half where that atom is much the lighter.", "search": "The learned potential PET-MAD relaxed 112 starts, which were made by docking it at random sites. It then tried 96 changes to the lowest. Another learned potential relaxed 144 more starts. DFT relaxed 2 of the proposed structures.", "known_errors": ["Against 9 binding energies of H, O and small molecules on Ru, Rh and Ir, derived from measurements, the mean absolute error was 0.33 eV (29% of the mean size) in rev-vdW-DF2, 0.49 (43%) in r²SCAN+rVV10, 0.33 (29%) in optB88-vdW and 0.29 (25%) in RPBE. In rev-vdW-DF2, all of them were too strong. RPBE's error is mostly that of NH₃ and two alkanes, which it binds too weakly or not at all. In rev-vdW-DF2, 7 differences between them of over 0.2 eV (0.61 on average) were 25% off, and 100% had the right sign. So rev-vdW-DF2 missed our pass mark (0.2 eV and 25%, with differences under 50% off and 85% right in sign). Trends between faces are barely tested. No measured case had a halogen, a precursor or a large ligand, or was on Mo or a compound.", "A random 75 early fragments were searched again, about three times as hard and from another seed. In rev-vdW-DF2 that found a state over 0.1 eV lower (3% of a mean formation energy) in 6 of them, by at most 0.8 eV. The larger ones among them had had about 50 to 65 starts on PET-MAD, where later ones have 112."], "first_starts_that_became_something_else_on_PET-MAD": {"cyclo[C(C(CH2)(CH3))CCH2]*": 3, "CH3C(CH2)CCCH2*": 1}, "formation_energy_eV": {"reaction": "6 CH4(g) → CH3C(CH2)C(C)CH2* + 8.5 H2(g)", "rev-vdW-DF2": 3.5, "r²SCAN+rVV10": 3.95, "optB88-vdW": 3.61, "RPBE": 5.81, "range": "2.31 eV, 55% of their mean size (0.45 eV without RPBE)", "signs": "agree"}, "in_rev-vdW-DF2": {"bonded": "C to 3 Ru; C to 2 Ru; C to 1 Ru (×3)", "bonds_to_the_slab_Å": {"C1–Ru(s)": [2.04, 2.06, 2.06], "C2–Ru(s)": [2.48, 2.49], "C3–Ru(s)": [2.12], "C6–Ru(s)": [2.14], "C7–Ru(s)": [2.21]}, "own_bonds_Å": {"C1–C2": 1.47, "C2–C3": 1.46, "C2–C6": 1.48, "C6–C7": 1.43, "C6–C10": 1.5}, "bader_charge_e": -0.79, "bader_charges_e": {"C1": -0.5, "C2": -0.07, "C3": -0.18, "C6": -0.08, "C7": -0.15, "C10": 0.03}, "work_function_eV": {"clean": 4.87, "with_it": 4.5}, "d_band_centre_of_the_bonded_atoms_when_clean_eV": -1.45, "largest_move_of_a_slab_atom_Å": 0.14, "wavenumbers_cm-1": "93 131 176 193 227 294 330 344 387 424 456 516 559 588 656 687 741 855 881 911 953 970 992 1113 1191 1277 1303 1343 1384 1393 1408 1446 2898 2956 2969 2976 3027 3056 3107", "structure_Å": "C1 0.00 0.00 -0.02; C2 0.93 0.16 1.11; C3 1.23 1.49 1.61; H4 1.79 1.55 2.54; H5 0.40 2.21 1.53; C6 1.55 -1.04 1.72; C7 2.91 -0.98 2.12; H8 3.42 -0.03 2.33; H9 3.34 -1.84 2.65; C10 0.69 -2.21 2.12; H11 1.27 -3.14 2.16; H12 -0.15 -2.37 1.42; H13 0.26 -2.02 3.12; Ru(s) 0.17 1.43 -1.49; Ru(s) 0.47 -1.36 -1.50; Ru(s) -1.93 -0.21 -0.63; Ru(s) 2.46 1.67 -0.10; Ru(s) 2.71 -1.10 -0.08"}, "run_times": ["a search for a fragment's poses with the learned potential PET-MAD (93 atoms): 1,271 s on 16 vCPUs (Intel Xeon).", "relaxations with a learned potential, and not DFT (93 atoms): 21 s on one shared H100.", "rev-vdW-DF2 relaxation of a slab, 3 runs (80 to 93 atoms): 45 to 496 s each on 16 vCPUs (AMD EPYC, Intel Xeon).", "rev-vdW-DF2 single point on a slab, with a search for lower electronic states, 3 runs (80 to 93 atoms): 31 to 407 s each on 16 vCPUs (AMD EPYC).", "r²SCAN+rVV10 single point on a slab, with a search for lower electronic states, 2 runs (80 to 93 atoms): 170 to 250 s each on 16 vCPUs (AMD EPYC).", "optB88-vdW single point on a slab, with a search for lower electronic states, 2 runs (80 to 93 atoms): 45 to 82 s each on 16 vCPUs (AMD EPYC).", "RPBE single point on a slab, with a search for lower electronic states, 2 runs (80 to 93 atoms): 39 to 74 s each on 16 vCPUs (AMD EPYC, Intel Xeon).", "rev-vdW-DF2 force constants of an adsorbate by finite differences in the DFT code, 3 runs (93 atoms): 472 to 1,728 s each on 16 vCPUs (AMD EPYC, Intel Xeon)."]}